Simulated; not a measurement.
{"formula": "Zn5Ga4Al", "space_group": "Pmmn", "property": "optical response and colour of a metal", "method": {"name": "r²SCAN", "program": "dft", "known_error": "In our tests on 21 metals, its reflectance near 633 nm missed the measured one by 4 percentage points in the median, but by 19 to 28 in copper, TiN and AuAl₂, and in an earlier test by 38 in VN."}, "notes": ["The spectrum is that of independent particles, without local fields or spin–orbit coupling. The free electrons' damping isn't calculated, but taken as 0.1 eV. The transitions between bands are smeared by 0.1 eV, and their lifetimes, which would smooth peaks and dips, are left out.", "A reflectance is a flat surface's at normal incidence, and the colour is that of its mirror reflection in daylight. They and ε are means over polarisations. The film is free-standing and has that mean ε, and the sunlight is AM1.5G. The sphere is far smaller than the wavelength, and a value for a range is a mean over photon energy.", "The lowest plasmon is taken as the first energy at which ε₁ rises through zero with an ε₂ under 2, or under 5 if that zero is sharp. The strongest peak of energy loss can lie far higher. Over 8 eV ε₁ often grazes zero, so the plasmon can be many eV wide, and another zero could have counted. Its energy hasn't been tested against measurement."], "structure": {"origin_choice": 2, "cell": {"a": 7.989, "b": 9.201, "c": 4.512}, "sites": [["Zn", "2a", 0.25, 0.25, 0.233], ["Zn", "8g", 0.081, 0.5076, 0.2494], ["Ga", "4e", 0.25, 0.0945, 0.753], ["Ga", "4f", 0.5664, 0.25, 0.4008], ["Al", "2b", 0.25, 0.75, 0.1005]], "relaxed_in": "r²SCAN", "starting_structure": "a calculated one from the Alexandria database"}, "values": {"unscreened_plasma_energy_of_free_electrons_eV": 6.32, "least_unscreened_plasma_energy_over_polarisations_eV": 5.82, "polarisation_of_plasmon_and_onset": "along a", "lowest_plasmon_eV": 13.51, "interband_onset_eV": null, "reflectance_percent": {"450 nm": 85, "550 nm": 85, "633 nm": 85, "650 nm": 85}, "permittivity_at_633_nm": {"ε1": -44, "ε2": 30}, "interband_ε2": {"0.5 eV": 208, "0.75 eV": 139, "1 eV": 114, "1.25 eV": 89, "1.5 eV": 54, "2 eV": 28, "3 eV": 9.5, "5 eV": 2.1}, "plasmonic_quality_−ε1/ε2_at_633_nm": 1.4, "colour_CIELAB": {"L*": 94, "a*": 0, "b*": 0, "C*": 0}, "sunlight_absorbed_by_an_opaque_piece_percent": 15, "daylight_through_a_10_nm_film_percent": 10, "width_of_hyperbolic_range_eV": 0.0, "absorption_of_a_small_sphere_in_water_um2_per_um3": {"400 to 700 nm": 4.6, "700 to 1350 nm": 1.2}, "mean_interband_ε2_from_800_to_2500_nm": 114}, "ground_state": {"method": "r²SCAN", "program": "dft", "energy_above_hull_meV_per_atom": 82, "magnetic_order": "none"}, "notes_on_the_results": {"notes": ["The free electrons' plasma energy is 6.32 eV (7.2 along a, 5.8 along b and 5.8 along c). The plasmon is given for light polarised along a, where the crystal conducts best. With the transitions between bands, the lowest plasmon lies at 13.51 eV, where that polarisation's ε₁ rises through zero and ε₂, with the free electrons' part, is 0.39.", "For light polarised along a, the ε₂ of the transitions between bands is already over 1 at 0.3 eV, the lowest energy that is looked at, so no onset is given. A clear window, in which it stays under 1 just above the plasmon, is looked for only where the plasmon lies under 5 eV.", "The absorption of a small sphere of it in water has no strong, clear peak between 0.5 and 5 eV, but rises to 51 μm² per μm³ by 5 eV. The sphere's plasmon needs ε₁ near −3.5 and a small ε₂."]}, "run_times": {"this_property": ["r²SCAN single point with independent-particle optics (20 atoms, 200 k-points, 100-point k-mesh for the optics, 217 bands, k·p interpolation between the k-points): 43 s on 16 vCPUs (AMD EPYC)."]}}